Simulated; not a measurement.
{"material": "Zr₂Ni on ZnO(000-1)", "family": "contacts to zinc oxide and gallium oxide", "design": {"semiconductor": "ZnO", "face": "(000-1)", "contact": "Zr2Ni"}, "name": "Zr₂Ni on ZnO(000-1)", "semiconductor": "ZnO", "semiconductor_face": "(000-1)", "contact": "Zr2Ni", "contact_structure": "relaxed from COD 1539772", "contact_space_group": "I4/mcm", "spin": "none, so any magnetic order is left out", "terminating_element": null, "segregated_element": null, "method": "Periodic cells of alternating semiconductor and contact, each with two interfaces and its own orientation of the contact, which takes the strain. The learned potential PET-MAD chose each cell's endings and arrangement. Our DFT code then relaxed all but the semiconductor's middle in r²SCAN (PAW, 480 eV). A barrier joins r²SCAN's Fermi level to the bulk's HSE06 band edges through the electrostatic potential in that middle, with spin–orbit coupling in the valence edge. It is the named face's, and the interface energy is the mean of that face's and the opposite one's. The interface energy is against the bulk semiconductor and the strained contact, whose strain energy is the learned potential's, at the chemical potentials given, which are in the middle of any range that is left free, and against the pure element for any added atoms. That with no reservoir has each cell at the potentials that favour it least, of those that the two crystals allow. A relaxation has settled once its forces are under 0.12 eV/Å and the next step promises under 0.03 eV, or once they are under 0.35 eV/Å and two steps have gained under 0.03 eV.", "check_against_measurements": {"summary": "This method failed its comparison with measurements on such contacts. Against published electron barriers of 28 contacts on ZnO and β-Ga₂O₃, it was 0.57 eV off (root mean square), and 0.28 eV too low on average. The difference between two contacts was 0.75 eV off, which is worse than the 0.25 eV of predicting none, as it makes barriers vary with the metal far more than measured ones do. Compounds and interface energies are unchecked. That comparison came before the search was made to favour stoichiometric faces, and a rerun of most of its cases was still worse than predicting none. The calculated gaps of ZnO and β-Ga₂O₃ are only 2.50 and 4.19 eV, against a measured 3.35 (as quoted in Allen's thesis, University of Canterbury, 2008) and 4.88 (as quoted by Mock et al., Physical Review B 96, 245205, 2017), so hole barriers are probably too low. So these values are this method's, and aren't known to be a real contact's.", "properties": {}}, "notes": ["on this polar face the barrier is rough, as the potential's slope in the semiconductor's middle is followed in a straight line to the face", "every interface is clean and at 0 K; the search lets the outer 3 to 4 Å of each crystal mix, which for a reactive metal can take up most or all of the contact, as that may be only 11 Å thick", "the search is short and can miss the lowest arrangement, and the barriers have no image lowering or band bending", "the k-mesh is shifted to leave out the zone's centre, so states at a band's very edge aren't sampled; a negative barrier means that the Fermi level lies in the band, and its size is rough", "VASP supplied the band edges' small steps from the k-mesh to the true extrema, and the spin–orbit shift", "in choosing the cells, any more or less O than a stoichiometric face has was priced at whichever end of the semiconductor's range of chemical potentials favours it least", "the search could add or remove outer atoms, so the element that meets the contact needn't be the one that usually ends this face"], "caution": "Some of these results are doubtful; see the notes after them.", "electron_barrier_eV": -0.07, "hole_barrier_eV": 2.57, "hse06_band_gap_eV": 2.5, "interface_energy_J_per_m2": -6.96, "interface_energy_with_no_reservoir_J_per_m2": -4.21, "values_are": "means over the cells", "cells_without_a_result": 0, "barrier_standard_error_eV": 0.27, "barrier_standard_error_is": "from the 0.27 eV by which such a contact's cells usually scatter", "chemical_potentials_against_the_elements_eV": {"Zn": -1.64, "O": -1.64, "Zr": -0.23, "Ni": -0.47}, "cells": [{"contact_face": "(110)", "contact_strains_percent": [7.0, 6.2], "area_angstrom2": 27.3, "formula": "Ni4O29Zn24Zr13", "electron_barrier_eV": -0.07, "hole_barrier_eV": 2.57, "interface_energy_J_per_m2": -6.96, "rough_electron_barrier_at_the_opposite_face_eV": -0.06, "depth_of_the_deepest_atom_whose_bonding_differs_from_the_bulks_angstrom": 5.4, "k_mesh": [6, 6, 1], "largest_force_eV_per_angstrom": 0.075, "relaxation_settled": true, "thickest_mixed_layer_angstrom": 4.1, "contact_atoms": 17, "contact_atoms_over_3.6_angstrom_from_the_semiconductors": 2, "structure_from_the_learned_potential": {"lattice_angstrom": [[4.858, 2.805, 0.0], [-4.858, 2.805, 0.0], [-1.719, -0.311, 34.619]], "species": ["Zr", "O", "O", "Zr", "O", "Zr", "O", "O", "O", "Zr", "Zr", "O", "Zn", "Zn", "Zn", "Zn", "Zn", "Zn", "O", "O", "O", "Zn", "Zn", "Zn", "O", "O", "O", "Zn", "Zn", "Zn", "O", "O", "O", "Zn", "Zn", "Zn", "O", "O", "O", "Zn", "Zn", "Zn", "O", "O", "O", "Zn", "Zn", "Zn", "O", "O", "O", "Zn", "Zn", "Zn", "Zr", "O", "O", "Zr", "Zr", "O", "O", "Zr", "Ni", "Ni", "Zr", "Zr", "Zr", "Zr", "Ni", "Ni"], "cartesian_positions_angstrom": [[-0.323, 5.311, -14.107], [1.399, 4.226, -13.56], [2.818, 1.722, -13.226], [-1.865, 2.488, -12.699], [-0.342, 0.822, -12.249], [1.164, 2.46, -12.234], [-0.508, 3.34, -11.222], [2.023, 4.142, -11.092], [1.818, 1.016, -10.839], [0.205, 5.249, -10.522], [-1.719, 2.666, -9.523], [-0.669, 1.026, -9.297], [3.31, 2.282, -7.899], [0.783, 3.986, -7.973], [1.026, 1.043, -7.784], [-1.62, 2.798, -5.33], [-0.043, -0.021, -5.73], [1.624, 2.801, -5.716], [1.6, 0.942, -4.935], [-1.64, 0.914, -4.912], [0.021, 3.737, -4.924], [1.619, 0.935, -2.929], [-1.619, 0.935, -2.929], [0.0, 3.74, -2.929], [-1.619, 2.805, -2.296], [0.0, 0.0, -2.296], [1.619, 2.805, -2.296], [-1.619, 2.805, -0.316], [0.0, 0.0, -0.316], [1.619, 2.805, -0.316], [1.619, 0.935, 0.316], [-1.619, 0.935, 0.316], [0.0, 3.74, 0.316], [1.619, 0.935, 2.296], [-1.619, 0.935, 2.296], [0.0, 3.74, 2.296], [-1.619, 2.805, 2.929], [0.0, 0.0, 2.929], [1.619, 2.805, 2.929], [-1.618, 2.796, 4.9], [0.004, -0.005, 4.899], [1.608, 2.806, 4.885], [1.625, 0.942, 5.532], [-1.626, 0.92, 5.532], [-0.003, 3.737, 5.555], [3.214, 3.684, 7.49], [1.643, 0.969, 7.49], [-0.009, 3.737, 7.519], [-1.631, 2.759, 8.099], [0.024, 0.02, 8.11], [1.602, 2.808, 8.277], [-1.754, 2.212, 10.061], [0.459, 0.436, 10.068], [0.75, 3.317, 10.187], [3.034, 2.005, 11.152], [1.77, 1.162, 12.63], [3.106, 3.501, 12.644], [-0.16, 2.01, 12.706], [1.402, 4.741, 12.723], [-0.609, 4.086, 12.733], [1.162, 3.056, 14.082], [2.98, 2.012, 14.312], [0.424, 0.472, 15.363], [-1.841, 2.187, 15.362], [0.518, 3.419, 15.951], [-2.788, 3.457, 17.48], [3.7, 3.441, 17.479], [0.306, 3.573, 19.031], [-2.156, 1.99, 19.63], [0.424, 0.884, 19.578]]}, "structure_relaxed_in_r2scan": {"lattice_angstrom": [[4.858, 2.805, 0.0], [-4.858, 2.805, 0.0], [-2.122, -0.104, 34.642]], "species": ["Zr", "O", "O", "Zr", "O", "Zr", "O", "O", "O", "Zr", "Zr", "O", "Zn", "Zn", "Zn", "Zn", "Zn", "Zn", "O", "O", "O", "Zn", "Zn", "Zn", "O", "O", "O", "Zn", "Zn", "Zn", "O", "O", "O", "Zn", "Zn", "Zn", "O", "O", "O", "Zn", "Zn", "Zn", "O", "O", "O", "Zn", "Zn", "Zn", "O", "O", "O", "Zn", "Zn", "Zn", "Zr", "O", "O", "Zr", "Zr", "O", "O", "Zr", "Ni", "Ni", "Zr", "Zr", "Zr", "Zr", "Ni", "Ni"], "cartesian_positions_angstrom": [[-0.248, 5.171, -14.283], [1.472, 4.07, -13.594], [2.924, 1.535, -13.231], [-1.64, 2.264, -12.893], [-0.066, 0.739, -12.333], [1.402, 2.352, -12.093], [-0.35, 3.271, -11.327], [2.224, 4.13, -11.211], [1.961, 1.077, -10.608], [0.403, 5.149, -10.526], [-1.548, 2.602, -9.526], [-0.62, 0.846, -9.335], [3.525, 2.23, -7.835], [0.98, 3.905, -8.012], [1.292, 0.918, -7.702], [-1.64, 2.816, -5.388], [-0.034, 0.008, -5.699], [1.589, 2.838, -5.697], [1.591, 0.972, -4.918], [-1.655, 0.94, -4.912], [-0.012, 3.755, -4.903], [1.619, 0.935, -2.929], [-1.619, 0.935, -2.929], [0.0, 3.74, -2.929], [-1.619, 2.805, -2.296], [0.0, 0.0, -2.296], [1.619, 2.805, -2.296], [-1.619, 2.805, -0.316], [0.0, 0.0, -0.316], [1.619, 2.805, -0.316], [1.619, 0.935, 0.316], [-1.619, 0.935, 0.316], [0.0, 3.74, 0.316], [1.619, 0.935, 2.296], [-1.619, 0.935, 2.296], [0.0, 3.74, 2.296], [-1.619, 2.805, 2.929], [0.0, 0.0, 2.929], [1.619, 2.805, 2.929], [-1.626, 2.803, 4.905], [0.0, 0.01, 4.906], [1.606, 2.816, 4.896], [1.622, 0.95, 5.537], [-1.629, 0.93, 5.539], [-0.011, 3.748, 5.537], [3.214, 3.703, 7.508], [1.649, 0.986, 7.504], [-0.039, 3.767, 7.505], [-1.632, 2.771, 8.13], [0.031, 0.038, 8.118], [1.567, 2.842, 8.213], [-1.638, 2.14, 10.079], [0.563, 0.363, 10.063], [0.889, 3.245, 10.149], [3.164, 1.927, 11.187], [1.9, 1.106, 12.693], [3.265, 3.436, 12.681], [-0.018, 1.967, 12.752], [1.566, 4.681, 12.728], [-0.449, 4.037, 12.731], [1.306, 3.026, 14.119], [3.148, 1.959, 14.35], [0.551, 0.412, 15.356], [-1.656, 2.148, 15.345], [0.683, 3.386, 15.995], [-2.77, 3.473, 17.421], [3.72, 3.4, 17.425], [-0.07, 3.534, 19.035], [-2.538, 1.911, 19.45], [0.292, 0.893, 19.446]]}}], "notes_on_the_results": {"notes": ["in cell 1 one or more of the contact's atoms have at least four O neighbours, as in their oxide, which the mixed layer's thickness can miss; the barrier is that of this reacted interface", "in cell 1 the two interfaces together hold much more O than the semiconductor's formula gives, as the search could add and remove atoms; a real contact with less O to draw on could have another barrier", "at electron barriers under 0.37 eV the Fermi level is inside r²SCAN's own conduction band, whose electrons may hold the barrier up", "in its cell the two crystals have mixed, so the interface isn't abrupt: the barrier there is that of the mixed layer found, and not of the contact's own crystal and face, and the interface energy includes the heat of that reaction, as far as this thin cell and short search let it go", "the search could add or remove atoms at the chemical potentials given, as if from a reservoir, and the interface energy includes what that gained; had the two crystals been their only source, with pure elements left over, the same cells would give −4.21 J/m², or less if those elements reacted in turn"]}, "run_times": ["structure search with the learned potential PET-MAD, 4 runs (70 to 171 atoms): 446 to 853 s each on 16 vCPUs (AMD EPYC, Intel Xeon).", "r²SCAN relaxation in our DFT code (70 atoms): 351 s on 16 vCPUs (Intel Xeon).", "r²SCAN single point in our DFT code (70 atoms): 264 s on 16 vCPUs (Intel Xeon)."]}